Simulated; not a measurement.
{"material": "amorphous SiO₂/largely crystalline HfO₂ with an oxide layer of 75% Dy and 25% Sr", "family": "dipole layers between amorphous silica and largely crystalline hafnia", "design": {"dopant": "Dy", "codopant": "Sr", "share": 25}, "added_cations_1e14_per_cm2": {"Dy": 5.44, "Sr": 1.81}, "method": "Learned potentials made this structure. NEP89 quenched the two films, and PET-MAD relaxed them, and then, with every mass set to 25 u, melted the middle of the stack at 5000 K, held it at 3200 K for 4.5 ps, cooled it to 1400 K in 9 ps and then to 100 K, and relaxed it. r²SCAN in our DFT code at 500 eV (PAW, Γ point, dipole correction) then relaxed it for up to 12 steps, towards 0.12 eV/Å. Atoms tagged 0 stayed where the potentials put them, and those tagged 2 moved as one body. The undoped stacks' and crystalline oxides' values were calculated beforehand in our DFT code, with the same PAW files. A threshold shift is the vacuum step of a blank, which is the same stack with a layer of HfO₂, less this stack's. The learned potential is poor for open 4f shells, so it melted Y in place of Dy, and only the DFT relaxation tells the two apart. There Dy is trivalent, with its 4f electrons held in the core, so their levels are left out of the gap.", "check_against_measurements": "This method missed its check: for six elements, differences between mean shifts were 0.32 V off, where 0.25 was allowed and predicting no change gives 0.44. That supports a large change's direction, and not its size. The other quantities are unchecked. Measured with Dy alone, in other stacks: about −0.25 V from a 1 nm cap, of which an unknown share reached the interface (Van Elshocht et al., Journal of Vacuum Science and Technology B 27, 209, 2009). Measured with Sr alone, in other stacks: the most negative of five caps of unknown dose (Kirsch et al., Applied Physics Letters, 2008), whose shifts were 0.25 to 0.6 V in size (Sivasubramani et al., VLSI Symposium 2007).", "limits": "There is no silicon channel, gate metal or fixed charge, and the layer was put at the interface by hand. The potentials have no explicit long-range electrostatics. PET-MAD's energies favour large dipoles more than r²SCAN's do, so it probably exaggerates differences between layers. The slab's free faces can set its gap. The melt's height is fixed by an assumed volume for each oxide, which the added thickness mostly repeats.", "note": "This is one small glass. Its step scatters from glass to glass by 0.6 to 1.2 V, depending on the layer, so only the mean of many is a prediction. A state's shares are as our DFT code divides it among the atoms, and another division would give other shares.", "caution": "Some of these results are doubtful; see the notes after them.", "zero_of_the_shifts": "The blank only adds HfO₂ to HfO₂, which should shift nothing, yet its vacuum step lies 0.26 ± 0.05 V from that of the stack with no layer, for an unknown cause. So the zero of these shifts is unsure by about that much, and those from the blank were mostly more negative than the measured ones.", "threshold_shift_of_all_cells_V": {"mean": -0.654, "standard_error": 0.077, "cells": 128, "mean_from_the_stack_with_no_layer": -0.39}, "r2SCAN": {"vacuum_step_hafnia_less_silica_eV": 0.069, "slab_gap_eV": 3.775, "highest_filled_state_shares": {"O": 0.95, "Si": 0.0, "Hf": 0.04, "Dy": 0.0, "Sr": 0.0}, "lowest_empty_state_shares": {"O": 0.61, "Si": 0.24, "Hf": 0.01, "Dy": 0.04, "Sr": 0.1}, "threshold_shift_V": -1.687, "largest_force_left_eV_per_angstrom": 0.084, "dopants": {"Dy": {"effective_coordination_number": 5.38, "oxygen_bond_angstrom": 2.287, "share_of_its_oxygens_on_Si": 0.56, "share_of_its_oxygens_on_Hf": 0.48}, "Sr": {"effective_coordination_number": 4.7, "oxygen_bond_angstrom": 2.522, "share_of_its_oxygens_on_Si": 0.64, "share_of_its_oxygens_on_Hf": 0.36}}, "Si_O_Si_bridges": 41, "oxygens_on_one_Si": 14, "O_O_bonds": 0}, "structure_from_the_learned_potentials": {"cell_angstrom": [10.5, 10.5, 30.0], "elements": "O O O O O O Si Si O Si Si O Si Si O O O Si O O O O O Si O Si O O O O O O Si O O Si Si Si O Si O O O O Si O O O Si O O Si Si Si O Si O O O Si O Si O O O Si O O O Si O O O Hf O Hf O O Hf O O O O O Hf Hf O O O O O O Hf O Hf O O O O Hf O O O O O O Hf Hf Hf Hf O O Hf O O O Hf Hf O O O Hf O O O Hf Hf Hf O Hf O O O Hf Hf O O Hf O O O O O Hf O Dy O Dy O Dy Dy O O O O Sr Dy Sr O O Dy O O", "tags": "0100101101011100000011111000011001011101100101010000111000100011111111112112211222121222121121121111222111121211222221222121222221211211121121111111111111111111111", "positions_angstrom": [[6.141, 8.973, 7.781], [9.108, 5.26, 12.698], [9.391, 1.949, 9.541], [10.166, 5.298, 6.735], [0.772, 7.614, 10.254], [6.963, 2.756, 8.894], [8.357, 3.183, 9.636], [5.397, 8.318, 13.436], [1.742, 6.793, 5.963], [4.356, 8.472, 10.827], [8.683, 5.002, 7.341], [8.949, 0.495, 11.745], [7.727, 4.6, 12.14], [3.959, 8.146, 15.931], [5.403, 3.307, 6.936], [3.148, 7.397, 8.14], [1.824, 9.548, 8.464], [3.17, 6.574, 6.735], [3.683, 3.306, 8.914], [4.172, 9.455, 9.53], [4.997, 9.26, 12.106], [8.934, 2.16, 14.072], [0.065, 5.582, 14.736], [3.251, 4.012, 10.388], [5.349, 7.3, 10.401], [0.199, 6.823, 6.485], [8.494, 9.266, 7.057], [4.538, 7.1, 6.007], [6.724, 8.22, 5.486], [2.788, 2.82, 11.354], [2.981, 0.888, 13.065], [7.877, 6.436, 7.12], [0.592, 8.653, 9.051], [2.227, 5.296, 10.361], [10.077, 9.801, 9.534], [9.048, 0.42, 10.094], [1.793, 6.713, 11.09], [8.031, 7.828, 14.588], [7.638, 0.006, 9.295], [10.186, 6.315, 13.364], [4.94, 6.9, 16.229], [3.407, 5.007, 6.987], [8.854, 4.558, 8.914], [2.754, 1.519, 15.991], [5.357, 8.448, 6.424], [6.849, 4.118, 13.388], [4.016, 9.436, 6.766], [6.996, 8.581, 13.569], [8.147, 7.855, 6.275], [7.968, 3.675, 6.656], [6.979, 1.038, 6.948], [7.304, 10.127, 7.769], [2.059, 2.123, 12.675], [5.591, 5.727, 10.376], [4.618, 9.068, 14.696], [4.506, 4.257, 7.902], [0.11, 7.644, 7.887], [5.345, 5.358, 8.816], [1.019, 6.416, 12.471], [3.329, 9.028, 8.214], [9.567, 7.525, 5.507], [6.842, 2.643, 7.284], [8.068, 3.302, 11.222], [10.42, 0.073, 14.151], [3.02, 7.728, 11.346], [9.786, 1.148, 13.097], [4.608, 4.624, 11.11], [2.106, 3.2, 13.931], [7.032, 5.594, 11.068], [3.094, 2.919, 15.208], [9.457, 7.721, 13.75], [0.509, 1.906, 12.306], [10.38, 3.597, 24.512], [3.364, 9.235, 19.162], [3.473, 7.734, 20.477], [10.378, 10.287, 22.987], [5.129, 9.169, 22.7], [8.331, 5.221, 18.763], [5.256, 6.486, 20.364], [5.128, 6.447, 22.5], [5.129, 3.918, 22.69], [6.877, 3.598, 24.51], [6.797, 2.511, 20.187], [8.628, 9.172, 22.694], [5.091, 1.411, 20.407], [6.878, 5.036, 22.981], [10.381, 6.403, 24.452], [10.376, 1.154, 24.464], [3.402, 2.583, 20.654], [1.628, 9.168, 22.695], [10.374, 5.269, 20.658], [3.375, 5.253, 20.79], [1.628, 7.695, 24.084], [3.444, 0.007, 20.841], [3.363, 4.002, 19.17], [8.629, 3.922, 22.698], [5.221, 5.051, 18.838], [7.916, 8.577, 16.01], [3.081, 4.295, 16.11], [6.932, 9.187, 19.439], [5.136, 1.196, 22.503], [8.628, 6.45, 22.498], [3.376, 8.843, 24.514], [8.578, 10.435, 18.898], [6.923, 7.834, 20.862], [1.753, 0.059, 18.982], [6.818, 3.418, 18.265], [1.628, 2.448, 24.089], [8.578, 6.526, 20.357], [5.128, 7.696, 24.087], [10.306, 2.565, 20.56], [6.895, 4.502, 16.507], [10.381, 5.034, 22.981], [3.379, 6.401, 24.456], [1.633, 6.445, 22.498], [10.377, 8.845, 24.511], [3.378, 10.282, 22.986], [10.49, 9.335, 19.004], [6.878, 6.404, 24.455], [6.879, 8.846, 24.513], [8.63, 1.202, 22.503], [1.582, 1.495, 20.396], [1.63, 3.915, 22.694], [10.35, 7.78, 20.407], [3.38, 3.595, 24.511], [3.38, 5.033, 22.981], [8.628, 7.7, 24.083], [5.13, 2.45, 24.085], [3.381, 1.153, 24.455], [8.621, 1.431, 20.317], [1.625, 1.195, 22.506], [6.871, 0.097, 20.911], [6.885, 5.342, 20.933], [6.879, 10.288, 22.988], [10.278, 3.974, 18.945], [10.389, 0.051, 20.764], [4.733, 2.551, 18.478], [8.629, 2.449, 24.09], [6.762, 1.801, 16.979], [1.762, 5.41, 18.673], [6.883, 1.155, 24.463], [8.763, 2.637, 18.562], [8.38, 7.884, 18.719], [1.615, 6.695, 20.293], [2.411, 7.736, 15.593], [5.43, 5.103, 14.816], [5.534, 7.84, 18.729], [1.572, 10.033, 15.492], [10.283, 4.323, 16.92], [8.819, 4.184, 15.178], [4.798, 1.016, 16.925], [5.032, 6.771, 13.396], [1.612, 2.9, 18.856], [4.666, 2.813, 14.732], [7.614, 6.289, 14.98], [8.693, 0.421, 16.281], [7.05, 6.7, 17.271], [5.212, 1.62, 12.62], [1.687, 8.06, 18.71], [0.149, 9.745, 17.002], [1.472, 5.729, 16.438], [3.733, 9.381, 17.021], [5.2, 10.458, 18.912]]}, "structure_after_r2SCAN": {"cell_angstrom": [10.5, 10.5, 30.0], "elements": "O O O O O O Si Si O Si Si O Si Si O O O Si O O O O O Si O Si O O O O O O Si O O Si Si Si O Si O O O O Si O O O Si O O Si Si Si O Si O O O Si O Si O O O Si O O O Si O O O Hf O Hf O O Hf O O O O O Hf Hf O O O O O O Hf O Hf O O O O Hf O O O O O O Hf Hf Hf Hf O O Hf O O O Hf Hf O O O Hf O O O Hf Hf Hf O Hf O O O Hf Hf O O Hf O O O O O Hf O Dy O Dy O Dy Dy O O O O Sr Dy Sr O O Dy O O", "tags": "0100101101011100000011111000011001011101100101010000111000100011111111112112211222121222121121121111222111121211222221222121222221211211121121111111111111111111111", "positions_angstrom": [[6.141, 8.973, 7.781], [9.199, 5.286, 12.595], [9.391, 1.949, 9.541], [10.166, 5.298, 6.735], [0.818, 7.597, 10.229], [6.963, 2.756, 8.894], [8.366, 3.181, 9.63], [5.525, 8.192, 13.277], [1.742, 6.793, 5.963], [4.403, 8.413, 10.757], [8.683, 5.002, 7.341], [8.921, 0.474, 11.707], [7.804, 4.616, 12.093], [4.03, 8.005, 15.677], [5.403, 3.307, 6.936], [3.148, 7.397, 8.14], [1.824, 9.548, 8.464], [3.17, 6.574, 6.735], [3.683, 3.306, 8.914], [4.172, 9.455, 9.53], [5.046, 9.203, 12.016], [9.02, 2.167, 13.958], [0.105, 5.61, 14.684], [3.283, 3.976, 10.404], [5.451, 7.313, 10.297], [0.199, 6.823, 6.485], [8.494, 9.266, 7.057], [4.538, 7.1, 6.007], [6.724, 8.22, 5.486], [2.904, 2.741, 11.368], [2.838, 0.7, 12.982], [7.877, 6.436, 7.12], [0.592, 8.653, 9.051], [2.208, 5.216, 10.344], [10.077, 9.801, 9.534], [9.047, 0.421, 10.078], [1.828, 6.66, 11.045], [8.108, 7.825, 14.475], [7.638, 0.006, 9.295], [10.249, 6.335, 13.313], [4.957, 6.732, 16.004], [3.407, 5.007, 6.987], [8.854, 4.558, 8.914], [2.861, 1.354, 15.852], [5.357, 8.448, 6.424], [6.964, 4.121, 13.343], [4.016, 9.436, 6.766], [7.112, 8.472, 13.34], [8.147, 7.855, 6.275], [7.968, 3.675, 6.656], [6.979, 1.038, 6.948], [7.304, 10.127, 7.769], [2.032, 2.024, 12.6], [5.623, 5.725, 10.373], [4.771, 8.966, 14.522], [4.506, 4.257, 7.902], [0.11, 7.644, 7.887], [5.345, 5.358, 8.816], [1.101, 6.407, 12.445], [3.329, 9.028, 8.214], [9.567, 7.525, 5.507], [6.842, 2.643, 7.284], [8.128, 3.304, 11.204], [10.494, 0.069, 13.986], [3.1, 7.623, 11.253], [9.82, 1.147, 12.982], [4.612, 4.655, 11.104], [2.066, 3.05, 13.886], [7.078, 5.581, 11.016], [3.136, 2.775, 15.103], [9.552, 7.758, 13.662], [0.507, 1.898, 12.114], [10.545, 3.337, 24.194], [3.555, 8.957, 18.876], [3.584, 7.482, 20.218], [10.543, 10.028, 22.669], [5.293, 8.91, 22.382], [8.439, 4.948, 18.445], [5.385, 6.244, 20.079], [5.292, 6.188, 22.182], [5.294, 3.658, 22.372], [7.041, 3.338, 24.192], [6.969, 2.262, 19.877], [8.793, 8.913, 22.376], [5.254, 1.176, 20.101], [7.043, 4.776, 22.662], [10.546, 6.144, 24.134], [10.541, 0.894, 24.146], [3.56, 2.334, 20.334], [1.792, 8.908, 22.377], [10.507, 5.01, 20.36], [3.543, 4.996, 20.476], [1.792, 7.436, 23.766], [3.64, -0.246, 20.522], [3.506, 3.752, 18.85], [8.794, 3.663, 22.38], [5.366, 4.857, 18.523], [7.874, 8.622, 15.848], [3.187, 4.155, 15.995], [7.09, 8.951, 19.126], [5.301, 0.937, 22.185], [8.793, 6.19, 22.18], [3.54, 8.584, 24.196], [8.76, 10.171, 18.603], [7.077, 7.584, 20.535], [1.92, -0.237, 18.704], [6.977, 3.222, 17.999], [1.793, 2.189, 23.771], [8.716, 6.258, 20.036], [5.292, 7.437, 23.769], [10.47, 2.299, 20.265], [6.949, 4.362, 16.244], [10.545, 4.774, 22.663], [3.544, 6.141, 24.138], [1.798, 6.185, 22.18], [10.541, 8.585, 24.193], [3.543, 10.022, 22.668], [10.674, 9.079, 18.686], [7.042, 6.144, 24.137], [7.043, 8.586, 24.195], [8.794, 0.942, 22.185], [1.748, 1.225, 20.089], [1.795, 3.656, 22.376], [10.508, 7.519, 20.056], [3.544, 3.335, 24.193], [3.544, 4.774, 22.663], [8.792, 7.44, 23.764], [5.295, 2.19, 23.767], [3.546, 0.893, 24.137], [8.791, 1.172, 20.013], [1.789, 0.936, 22.188], [7.04, -0.152, 20.59], [7.028, 5.085, 20.608], [7.043, 10.028, 22.67], [10.46, 3.704, 18.663], [10.554, -0.208, 20.452], [4.9, 2.338, 18.18], [8.794, 2.19, 23.771], [6.896, 1.668, 16.653], [1.881, 5.122, 18.439], [7.048, 0.895, 24.145], [8.937, 2.369, 18.231], [8.493, 7.599, 18.402], [1.761, 6.44, 20.006], [2.506, 7.633, 15.247], [5.436, 4.927, 14.661], [5.577, 7.664, 18.484], [1.706, 9.91, 15.19], [10.478, 4.133, 16.678], [8.908, 4.133, 15.042], [4.962, 0.809, 16.644], [5.13, 6.66, 13.198], [1.768, 2.614, 18.545], [4.667, 2.667, 14.503], [7.738, 6.279, 14.866], [8.895, 0.4, 16.138], [7.072, 6.501, 17.042], [5.098, 1.292, 12.524], [1.87, 7.742, 18.34], [0.305, 9.51, 16.702], [1.596, 5.681, 16.302], [3.813, 9.216, 16.765], [5.382, 10.248, 18.586]]}, "notes_on_the_results": {"known_limit": "Where our DFT code holds a lanthanide's 4f shell in the core, it uses pslibrary's PAW files with an added f projector. That projector was set by agreement with VASP, so a repeat in VASP isn't wholly independent. "}, "run_times": ["melt and quench of 2 cells with the learned potential PET-MAD, 64 runs (163 atoms): 3,008 to 5,317 s each on 4 vCPUs (AMD EPYC, Intel Xeon).", "r²SCAN relaxation in our DFT code, 128 runs (163 atoms): 132 to 800 s each on 16 vCPUs (AMD EPYC, Intel Xeon).", "HSE06 single point in our DFT code, 4 runs (163 atoms): 485 to 1,202 s each on 16 vCPUs (AMD EPYC, Intel Xeon)."]}